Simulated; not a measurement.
{"formula": "Sr2HgO2Br2", "space_group": "C2/m", "property": "band gap under pressure", "method": {"name": "r²SCAN, from cells of slightly less and more volume with the shape and atoms relaxed, at 0 K", "program": "dft", "known_error": "In our tests of r²SCAN on nine mostly stiff crystals without moments, the gap's dE/d ln V was on average 1.0 eV from the measured one and its dE/dP 7 meV per GPa, though a soft crystal's error per GPa can be many times that."}, "notes": ["The slopes leave out spin–orbit coupling, which can change them.", "The remaining notes are on the crystal's structure and ground state.", "The gap in r²SCAN is typically 20 to 30% too narrow, by our tests."], "values": {"gap_slope_with_pressure_meV_per_GPa": 52.8, "gap_slope_with_log_volume_eV": -2.31, "least_direct_gap_slope_with_log_volume_eV": -3.19, "hydrostatic_bulk_modulus_GPa": 43.8}, "structure": {"cell": {"a": 11.963, "b": 4.047, "c": 8.116, "beta": 122.84}, "sites": [["Sr", "4i", 0.1918, 0, 0.7652], ["Hg", "2a", 0, 0, 0], ["O", "4i", 0.1872, 0, 0.0669], ["Br", "4i", 0.4196, 0, 0.6265]], "relaxed_in": "r²SCAN", "starting_structure": "a calculated one from the Alexandria database"}, "ground_state": {"method": "r²SCAN", "program": "dft", "energy_above_hull_meV_per_atom": 0, "band_gap_eV": 3.83, "band_gap_with_spin_orbit_eV": 3.77, "magnetic_order": "none"}, "notes_on_the_results": {"notes": ["With 2% less and more volume (steps of 0.02 in ln V), and the shape and atoms relaxed, the pressure changes by +0.92 and −0.83 GPa, which is a bulk modulus of 43.8 GPa. Each 1% of volume changes a by 0.21%, b by 0.35% and c by 0.40%, and the angles too.", "The r²SCAN gap changes by +46 meV when squeezed and by −46 meV when stretched, so dE/d ln V is −2.31 eV and dE/dP is 52.8 meV per GPa.", "The least direct gap changes by +64 meV when squeezed and by −64 meV when stretched, so its dE/d ln V is −3.19 eV and its dE/dP is 72.9 meV per GPa."]}, "run_times": {"this_property": ["r²SCAN relaxation in a fixed cell, 7 runs (7 atoms, 240 k-points): from 10 s to 16 s (both of those: 4 steps) on 16 vCPUs (Intel Xeon), summing to 92 s.", "r²SCAN single point with band energies, 3 runs (7 atoms, 60 k-points): from 15 s (bands at 67 k-points) to 18 s (bands at 64 k-points) on 4 vCPUs (Intel Xeon), summing to 51 s.", "Together these used 28 vCPU-minutes."]}}